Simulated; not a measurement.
{"pair": "Ca–Ca", "atomic_numbers": [20, 20], "series": ["Short-range repulsion between Ca and another atom", "Short-range repulsion between two atoms of one element"], "about": "The energy of two neutral atoms as they're pushed together, over that of the separate atoms in the same method. It sets how an ion scatters and slows in plasma etching, sputtering and implantation. Each value is that of the lowest electronic state found with the nuclei at rest. A real collision can be too fast to stay in that state, and can eject electrons, and in a solid the neighbours change the last few eV.", "method": "All-electron calculations in PySCF, spin-unrestricted, with scalar relativity (spin-free X2C), Gaussian nuclei, density fitting and no spin–orbit coupling. The basis is Dyall's uncontracted all-electron triple-zeta one, to which we added even-tempered diffuse functions, and d and f functions in its gaps. It has no counterpoise correction. Of the functionals, r²SCAN is the main one, and only ωB97M-V has a term for dispersion.", "search": "At each distance r²SCAN searched the spins and the numbers of filled σ, π, δ and φ orbitals, in the like double-zeta basis, with real orbitals and the symmetry C2v. It moved one electron at a time, tried the neighbouring distances' configurations and orbitals, and tried opposite spins on the two atoms. The other methods ranked up to twelve of its configurations within 2 eV of its lowest, in that basis. Its own lowest few and each of theirs were then run in the triple-zeta basis, where each method gives its lowest. They all start from r²SCAN's orbitals, so they can miss a state that it puts higher or lacks, as where Hartree–Fock would part the two spins further, or slide into another of the same symmetry. No solution's stability was tested, so one may be a saddle point, and too high. For each free atom, up to eight within 2 eV were run in every method. A d-block atom was also run from every high-spin filling of its s and d orbitals, and of their hybrids. Under about 100 eV, Hartree–Fock then made a like search of its own for the pair, and gives the lower of its two results. MP2 and CCSD(T) weren't run on that search's states.", "correlated_methods": "CCSD(T) is unrestricted MP2 in the triple-zeta basis, plus the difference between CCSD(T) and MP2 in the double-zeta one, without its highest empty orbitals. For the pair it's the lowest over the configurations that are lowest in r²SCAN, ωB97M-V or MP2. A run with an amplitude over 0.6 has broken down, and isn't counted, for the pair or for an atom. CCSD(T) also needs the same Hartree–Fock determinant in both bases. So under 100 eV it isn't given where a jump in the difference between their MP2 correlation energies suggests otherwise, as at about 0.2% of points. MP2 and CCSD(T) correlate the outer 36 of the 40 electrons, and are given only at distances where a gap still lies between those and the rest. In MP2 tests of four heavy pairs that freeze shallow shells, that raised the repulsion by up to 4% at 20 to 110 eV, and by up to 16% at a few eV.", "formulas": "ZBL, Kr–C and Molière aren't calculations of this pair. They're the general screened Coulomb formulas that simulators of sputtering and implantation use, with the last two on Firsov's screening length, as in SDTrimSP's manual (Mutzke et al., report IPP 2019-02).", "numerical_checks": "A sample of 89 pairs was searched again, about twice as widely. Atoms with open d shells are the hardest to search, and there is one such atom in 39 of those pairs, and two in 14. Of the sample's 1845 distances, the second search was over 0.05 eV lower at 5 (at worst by 0.08 eV, for Mg–La at 2.2 Å, or 4% of its energy of 2.11 eV), and the first at 4 (at worst by 0.12 eV, for Br–Zr at 2 Å, or 7.1% of its energy of -1.67 eV). At 24 test geometries of 12 pairs, a much finer grid, exact integrals on the same density, and dropping fewer nearly dependent functions each moved r²SCAN's repulsion by at most 0.004 eV, and at most 0.7%.", "lab_check": "This sort of pair hasn't been checked against measurements, which we have only for pairs of noble gases. Pairs of noble gases missed our check against 26 curves of 14 pairs, which were fitted to the scattering of fast beams between 1954 and 1974, and mostly come from one review (Leonas, Sov. Phys. Usp. 15, 266 (1973)). At the middles of those curves, from 0.4 to 78 eV, r²SCAN's closest approach is off by a mean 5.4% (the mark was 5%, the signed mean is +3.7% and the worst 13%), CCSD(T)'s by 5.4% and the ZBL formula's by 9.7%. In its changes between pairs, of a mean 0.61 Å, r²SCAN is off by 21% (the mark was a third), with the right sign in 219 of the 222 over 0.1 Å.", "doubts": ["Some of these results are doubtful; see the notes after them."], "free_atoms_in_r²SCAN": {"Ca": {"spin": 0, "highest_filled_level_eV": -3.83}}, "energies_eV": [{"distance_Å": 0.2, "r²SCAN": 7782.3, "LDA": 7765.0, "PBE0": 7780.1, "ωB97M-V": 7785.5, "Hartree–Fock": 7793.1, "MP2": 7784.2, "CCSD(T)": 7785.5, "ZBL": 7623.4, "Kr–C": 7810.9, "Molière": 7547.2}, {"distance_Å": 0.25, "r²SCAN": 5001.1, "LDA": 4985.5, "PBE0": 5000.3, "ωB97M-V": 5004.7, "Hartree–Fock": 5016.2, "MP2": 5006.1, "CCSD(T)": 5007.5, "ZBL": 4754.2, "Kr–C": 4940.3, "Molière": 4848.2}, {"distance_Å": 0.3, "r²SCAN": 3302.8, "LDA": 3290.3, "PBE0": 3301.9, "ωB97M-V": 3305.6, "Hartree–Fock": 3313.2, "MP2": 3305.4, "CCSD(T)": 3306.5, "ZBL": 3134.4, "Kr–C": 3304.7, "Molière": 3322.0}, {"distance_Å": 0.35, "r²SCAN": 2265.2, "LDA": 2255.4, "PBE0": 2264.9, "ωB97M-V": 2268.0, "Hartree–Fock": 2273.7, "MP2": 2266.8, "CCSD(T)": 2267.8, "ZBL": 2153.1, "Kr–C": 2299.6, "Molière": 2383.0}, {"distance_Å": 0.4, "r²SCAN": 1610.9, "LDA": 1602.3, "PBE0": 1611.4, "ωB97M-V": 1614.2, "Hartree–Fock": 1621.7, "MP2": 1612.7, "CCSD(T)": 1614.6, "ZBL": 1527.3, "Kr–C": 1648.4, "Molière": 1767.3}, {"distance_Å": 0.45, "r²SCAN": 1176.8, "LDA": 1169.1, "PBE0": 1177.3, "ωB97M-V": 1179.9, "Hartree–Fock": 1187.3, "MP2": 1178.8, "CCSD(T)": 1180.4, "ZBL": 1111.8, "Kr–C": 1209.7, "Molière": 1343.4}, {"distance_Å": 0.5, "r²SCAN": 882.8, "LDA": 875.1, "PBE0": 883.2, "ωB97M-V": 885.6, "Hartree–Fock": 892.5, "MP2": 885.1, "CCSD(T)": 886.5, "ZBL": 826.8, "Kr–C": 905.1, "Molière": 1040.2}, {"distance_Å": 0.6, "r²SCAN": 534.8, "LDA": 529.3, "PBE0": 535.7, "ωB97M-V": 537.8, "Hartree–Fock": 544.5, "MP2": 537.2, "CCSD(T)": 538.8, "ZBL": 481.1, "Kr–C": 530.8, "Molière": 648.8}, {"distance_Å": 0.7, "r²SCAN": 335.6, "LDA": 331.1, "PBE0": 336.3, "ωB97M-V": 338.1, "Hartree–Fock": 345.0, "MP2": 337.8, "CCSD(T)": 339.2, "ZBL": 294.8, "Kr–C": 327.0, "Molière": 419.4}, {"distance_Å": 0.8, "r²SCAN": 207.7, "LDA": 204.1, "PBE0": 208.6, "ωB97M-V": 210.3, "Hartree–Fock": 216.2, "MP2": 209.8, "CCSD(T)": 211.3, "ZBL": 187.7, "Kr–C": 209.3, "Molière": 277.8}, {"distance_Å": 0.9, "r²SCAN": 132.2, "LDA": 128.9, "PBE0": 133.1, "ωB97M-V": 134.5, "Hartree–Fock": 141.0, "MP2": 134.0, "CCSD(T)": 135.6, "ZBL": 123.1, "Kr–C": 138.0, "Molière": 187.1}, {"distance_Å": 1.0, "r²SCAN": 90.63, "LDA": 87.66, "PBE0": 91.53, "ωB97M-V": 92.9, "Hartree–Fock": 98.57, "MP2": 92.53, "CCSD(T)": 93.99, "ZBL": 82.69, "Kr–C": 93.11, "Molière": 127.8}, {"distance_Å": 1.1, "r²SCAN": 64.4, "LDA": 62.04, "PBE0": 65.17, "ωB97M-V": 66.3, "Hartree–Fock": 71.75, "MP2": 66.76, "CCSD(T)": 67.46, "ZBL": 56.66, "Kr–C": 64.01, "Molière": 88.12}, {"distance_Å": 1.2, "r²SCAN": 45.24, "LDA": 43.06, "PBE0": 45.85, "ωB97M-V": 46.95, "Hartree–Fock": 51.94, "MP2": 47.36, "CCSD(T)": 48.02, "ZBL": 39.5, "Kr–C": 44.65, "Molière": 61.29}, {"distance_Å": 1.3, "r²SCAN": 32.04, "LDA": 30.18, "PBE0": 32.69, "ωB97M-V": 33.75, "Hartree–Fock": 38.34, "MP2": 34.14, "CCSD(T)": 34.76, "ZBL": 27.96, "Kr–C": 31.51, "Molière": 42.93}, {"distance_Å": 1.4, "r²SCAN": 22.81, "LDA": 21.22, "PBE0": 23.48, "ωB97M-V": 24.49, "Hartree–Fock": 28.62, "MP2": 24.88, "CCSD(T)": 25.44, "ZBL": 20.07, "Kr–C": 22.45, "Molière": 30.25}, {"distance_Å": 1.5, "r²SCAN": 16.32, "LDA": 14.96, "PBE0": 16.99, "ωB97M-V": 17.95, "Hartree–Fock": 21.49, "MP2": 18.46, "CCSD(T)": 18.77, "ZBL": 14.59, "Kr–C": 16.12, "Molière": 21.43}, {"distance_Å": 1.6, "r²SCAN": 11.76, "LDA": 10.62, "PBE0": 12.42, "ωB97M-V": 13.31, "Hartree–Fock": 16.35, "MP2": 13.92, "CCSD(T)": 14.06, "ZBL": 10.74, "Kr–C": 11.64, "Molière": 15.24}, {"distance_Å": 1.8, "r²SCAN": 6.209, "LDA": 5.546, "PBE0": 6.908, "ωB97M-V": 7.592, "Hartree–Fock": 9.908, "MP2": 8.381, "CCSD(T)": 8.406, "ZBL": 6.002, "Kr–C": 6.17, "Molière": 7.804}, {"distance_Å": 2.0, "r²SCAN": 3.454, "LDA": 3.121, "PBE0": 4.181, "ωB97M-V": 4.794, "Hartree–Fock": 6.364, "MP2": 5.6, "CCSD(T)": 5.528, "ZBL": 3.485, "Kr–C": 3.319, "Molière": 4.045}, {"distance_Å": 2.2, "r²SCAN": 2.091, "LDA": 1.973, "PBE0": 2.809, "ωB97M-V": 3.442, "Hartree–Fock": 4.373, "MP2": 4.132, "CCSD(T)": 4.018, "ZBL": 2.089, "Kr–C": 1.807, "Molière": 2.118}, {"distance_Å": 2.4, "r²SCAN": 1.341, "LDA": 1.36, "PBE0": 2.028, "ωB97M-V": 2.73, "Hartree–Fock": 3.102, "MP2": 3.132, "CCSD(T)": 3.102, "ZBL": 1.285, "Kr–C": 0.992, "Molière": 1.118}, {"distance_Å": 2.6, "r²SCAN": 0.909, "LDA": 1.016, "PBE0": 1.535, "ωB97M-V": 2.12, "Hartree–Fock": 2.109, "MP2": 2.286, "CCSD(T)": 2.275, "ZBL": 0.808, "Kr–C": 0.549, "Molière": 0.594}, {"distance_Å": 2.8, "r²SCAN": 0.555, "LDA": 0.648, "PBE0": 0.983, "ωB97M-V": 1.606, "Hartree–Fock": 1.398, "MP2": 1.651, "CCSD(T)": 1.676, "ZBL": 0.516, "Kr–C": 0.306, "Molière": 0.318}, {"distance_Å": 3.0, "r²SCAN": 0.235, "LDA": 0.378, "PBE0": 0.647, "ωB97M-V": 1.02, "Hartree–Fock": 0.923, "MP2": 0.983, "CCSD(T)": 1.002, "ZBL": 0.334, "Kr–C": 0.171, "Molière": 0.171}, {"distance_Å": 3.25, "r²SCAN": 0.054, "LDA": 0.042, "PBE0": 0.329, "ωB97M-V": 0.491, "Hartree–Fock": 0.592, "MP2": 0.841, "CCSD(T)": 0.509, "ZBL": 0.197, "Kr–C": 0.083, "Molière": 0.079}, {"distance_Å": 3.5, "r²SCAN": -0.05, "LDA": -0.203, "PBE0": 0.023, "ωB97M-V": 0.19, "Hartree–Fock": 0.354, "MP2": 0.554, "CCSD(T)": 0.206, "ZBL": 0.118, "Kr–C": 0.041, "Molière": 0.037}, {"distance_Å": 3.75, "r²SCAN": -0.198, "LDA": -0.308, "PBE0": -0.131, "ωB97M-V": 0.028, "Hartree–Fock": 0.139, "MP2": 0.405, "CCSD(T)": 0.047, "ZBL": 0.071, "Kr–C": 0.02, "Molière": 0.017}], "closest_approach": {"about": "The turning point of a head-on collision with that energy in the centre-of-mass frame, by interpolating each method's energies.", "values": [{"energy_eV": 1, "distance_Å": {"r²SCAN": 2.553, "LDA": 2.609, "PBE0": 2.792, "ωB97M-V": 3.008, "Hartree–Fock": 2.96, "MP2": 2.987, "CCSD(T)": 3.001, "ZBL": 2.507, "Kr–C": 2.397, "Molière": 2.435}, "formulas'_errors_in_%_of_r²SCAN's_distance": {"ZBL": -1.8, "Kr–C": -6.1, "Molière": -4.6}, "of_the_methods_but_Hartree–Fock": {"spread_in_%_of_r²SCAN's_distance": 17.8, "against_ZBL": "all stop the atoms farther apart"}}, {"energy_eV": 3, "distance_Å": {"r²SCAN": 2.053, "LDA": 2.016, "PBE0": 2.164, "ωB97M-V": 2.316, "Hartree–Fock": 2.418, "MP2": 2.429, "CCSD(T)": 2.423, "ZBL": 2.057, "Kr–C": 2.033, "Molière": 2.092}, "formulas'_errors_in_%_of_r²SCAN's_distance": {"ZBL": 0.2, "Kr–C": -1.0, "Molière": 1.9}, "of_the_methods_but_Hartree–Fock": {"spread_in_%_of_r²SCAN's_distance": 20.1, "against_ZBL": "they disagree on the sign"}}, {"energy_eV": 10, "distance_Å": {"r²SCAN": 1.65, "LDA": 1.618, "PBE0": 1.671, "ωB97M-V": 1.698, "Hartree–Fock": 1.796, "MP2": 1.726, "CCSD(T)": 1.728, "ZBL": 1.624, "Kr–C": 1.647, "Molière": 1.725}, "formulas'_errors_in_%_of_r²SCAN's_distance": {"ZBL": -1.6, "Kr–C": -0.1, "Molière": 4.6}, "of_the_methods_but_Hartree–Fock": {"spread_in_%_of_r²SCAN's_distance": 6.7, "against_ZBL": "they disagree on the sign"}}, {"energy_eV": 30, "distance_Å": {"r²SCAN": 1.319, "LDA": 1.302, "PBE0": 1.326, "ωB97M-V": 1.336, "Hartree–Fock": 1.384, "MP2": 1.34, "CCSD(T)": 1.347, "ZBL": 1.279, "Kr–C": 1.314, "Molière": 1.402}, "formulas'_errors_in_%_of_r²SCAN's_distance": {"ZBL": -3.0, "Kr–C": -0.4, "Molière": 6.3}, "of_the_methods_but_Hartree–Fock": {"spread_in_%_of_r²SCAN's_distance": 3.4, "against_ZBL": "all stop the atoms farther apart"}}, {"energy_eV": 100, "distance_Å": {"r²SCAN": 0.973, "LDA": 0.964, "PBE0": 0.975, "ωB97M-V": 0.979, "Hartree–Fock": 0.996, "MP2": 0.978, "CCSD(T)": 0.982, "ZBL": 0.952, "Kr–C": 0.981, "Molière": 1.066}, "formulas'_errors_in_%_of_r²SCAN's_distance": {"ZBL": -2.2, "Kr–C": 0.9, "Molière": 9.6}, "of_the_methods_but_Hartree–Fock": {"spread_in_%_of_r²SCAN's_distance": 1.8, "against_ZBL": "all stop the atoms farther apart"}}, {"energy_eV": 300, "distance_Å": {"r²SCAN": 0.723, "LDA": 0.721, "PBE0": 0.724, "ωB97M-V": 0.725, "Hartree–Fock": 0.73, "MP2": 0.725, "CCSD(T)": 0.726, "ZBL": 0.696, "Kr–C": 0.719, "Molière": 0.781}, "formulas'_errors_in_%_of_r²SCAN's_distance": {"ZBL": -3.8, "Kr–C": -0.7, "Molière": 7.9}, "of_the_methods_but_Hartree–Fock": {"spread_in_%_of_r²SCAN's_distance": 0.8, "against_ZBL": "all stop the atoms farther apart"}}, {"energy_eV": 1000, "distance_Å": {"r²SCAN": 0.4778, "LDA": 0.4764, "PBE0": 0.4778, "ωB97M-V": 0.4783, "Hartree–Fock": 0.4795, "MP2": 0.4781, "CCSD(T)": 0.4784, "ZBL": 0.4675, "Kr–C": 0.4825, "Molière": 0.508}, "formulas'_errors_in_%_of_r²SCAN's_distance": {"ZBL": -2.1, "Kr–C": 1.0, "Molière": 6.3}, "of_the_methods_but_Hartree–Fock": {"spread_in_%_of_r²SCAN's_distance": 0.4, "against_ZBL": "all stop the atoms farther apart"}}, {"energy_eV": 3000, "distance_Å": {"r²SCAN": 0.3123, "LDA": 0.3118, "PBE0": 0.3123, "ωB97M-V": 0.3124, "Hartree–Fock": 0.3127, "MP2": 0.3124, "CCSD(T)": 0.3125, "ZBL": 0.3056, "Kr–C": 0.3129, "Molière": 0.3147}, "formulas'_errors_in_%_of_r²SCAN's_distance": {"ZBL": -2.2, "Kr–C": 0.2, "Molière": 0.8}, "of_the_methods_but_Hartree–Fock": {"spread_in_%_of_r²SCAN's_distance": 0.2, "against_ZBL": "all stop the atoms farther apart"}}]}, "momentum_transfer_cross_section": {"about": "The classical scattering integral of 1 − cos θ over the impact area, at that energy in the centre-of-mass frame, by our own quadrature. A calculated curve counts only where it's positive, so the pair's attraction is left out. The nuclear stopping is the energy that the moving atom loses to one at rest, integrated over the impact area, and so is that area times half its loss in a head-on collision. It's for the elements' mean masses, and leaves out electronic stopping.", "values": [{"energy_eV": 100, "area_Å²": {"r²SCAN": 3.65, "LDA": 3.57, "PBE0": 3.66, "ωB97M-V": 3.69, "Hartree–Fock": 3.87, "MP2": 3.69, "CCSD(T)": 3.72, "ZBL": 3.43, "Kr–C": 3.65, "Molière": 4.26}, "formulas'_errors_in_%_of_r²SCAN's_area": {"ZBL": -6.0, "Kr–C": 0.1, "Molière": 16.8}, "nuclear_stopping": {"Ca on Ca": {"energy_in_the_laboratory_eV": 200, "eV_Å²": {"r²SCAN": 365.0, "ZBL": 343.0}}}}, {"energy_eV": 300, "area_Å²": {"r²SCAN": 2.01, "LDA": 1.99, "PBE0": 2.02, "ωB97M-V": 2.03, "Hartree–Fock": 2.06, "MP2": 2.02, "CCSD(T)": 2.03, "ZBL": 1.9, "Kr–C": 2.03, "Molière": 2.41}, "formulas'_errors_in_%_of_r²SCAN's_area": {"ZBL": -5.5, "Kr–C": 0.8, "Molière": 19.6}, "nuclear_stopping": {"Ca on Ca": {"energy_in_the_laboratory_eV": 600, "eV_Å²": {"r²SCAN": 604.0, "ZBL": 571.0}}}}, {"energy_eV": 1000, "area_Å²": {"r²SCAN": 0.96, "LDA": 0.953, "PBE0": 0.96, "ωB97M-V": 0.962, "Hartree–Fock": 0.969, "MP2": 0.961, "CCSD(T)": 0.963, "ZBL": 0.902, "Kr–C": 0.962, "Molière": 1.11}, "formulas'_errors_in_%_of_r²SCAN's_area": {"ZBL": -6.0, "Kr–C": 0.3, "Molière": 15.2}, "nuclear_stopping": {"Ca on Ca": {"energy_in_the_laboratory_eV": 2000, "eV_Å²": {"r²SCAN": 960.0, "ZBL": 902.0}}}}, {"energy_eV": 3000, "area_Å²": {"r²SCAN": 0.427, "LDA": 0.425, "PBE0": 0.427, "ωB97M-V": 0.427, "Hartree–Fock": 0.428, "MP2": 0.427, "CCSD(T)": 0.427, "ZBL": 0.409, "Kr–C": 0.433, "Molière": 0.46}, "formulas'_errors_in_%_of_r²SCAN's_area": {"ZBL": -4.2, "Kr–C": 1.4, "Molière": 7.7}, "nuclear_stopping": {"Ca on Ca": {"energy_in_the_laboratory_eV": 6000, "eV_Å²": {"r²SCAN": 1280.0, "ZBL": 1230.0}}}}]}, "electronic_states": {"about": "In r²SCAN. The screening is the energy as a share of the bare nuclei's repulsion. The spin is the excess of electrons with one spin over those with the other, or 2S. Where S² is well over S(S + 1), the determinant mixes several spin states, and its spin needn't be the true ground state's. Other methods' spins are given where their lowest configuration's differs. A dipole is positive if the second atom's end is. The next configuration's energy is over the lowest's, and is given only where one that was run lies within 1 eV. It has to differ in its numbers of σ, π, δ or φ electrons, or of doubly filled orbitals.", "values": [{"distance_Å": 0.2, "screening": 0.27, "electrons": "18 σ, 18 π, 4 δ", "spin": 2, "S²": 2.03, "highest_filled_level_eV": -5.49, "next_configuration_eV": 0.41, "starts_tried": 12}, {"distance_Å": 0.25, "screening": 0.217, "electrons": "19 σ, 17 π, 4 δ", "spin": 2, "S²": 2.0, "highest_filled_level_eV": -3.78, "spin_in_other_methods": {"LDA": 0, "PBE0": 0, "ωB97M-V": 0, "MP2": 0, "CCSD(T)": 0}, "next_configuration_eV": 0.14, "starts_tried": 13}, {"distance_Å": 0.3, "screening": 0.172, "electrons": "20 σ, 16 π, 4 δ", "spin": 0, "S²": 0.0, "highest_filled_level_eV": -3.94, "spin_in_other_methods": {"Hartree–Fock": 2}, "next_configuration_eV": 0.12, "starts_tried": 12}, {"distance_Å": 0.35, "screening": 0.138, "electrons": "19 σ, 17 π, 4 δ", "spin": 2, "S²": 2.0, "highest_filled_level_eV": -3.3, "spin_in_other_methods": {"LDA": 0, "PBE0": 0, "ωB97M-V": 0, "MP2": 0, "CCSD(T)": 0}, "next_configuration_eV": 0.12, "starts_tried": 13}, {"distance_Å": 0.4, "screening": 0.112, "electrons": "18 σ, 18 π, 4 δ", "spin": 2, "S²": 2.0, "highest_filled_level_eV": -3.2, "next_configuration_eV": 0.96, "starts_tried": 12}, {"distance_Å": 0.45, "screening": 0.0919, "electrons": "18 σ, 18 π, 4 δ", "spin": 2, "S²": 2.0, "highest_filled_level_eV": -3.99, "starts_tried": 13}, {"distance_Å": 0.5, "screening": 0.0766, "electrons": "18 σ, 18 π, 4 δ", "spin": 0, "S²": 1.0, "highest_filled_level_eV": -5.22, "spin_in_other_methods": {"LDA": 2}, "starts_tried": 9}, {"distance_Å": 0.6, "screening": 0.0557, "electrons": "18 σ, 18 π, 4 δ", "spin": 2, "S²": 2.0, "highest_filled_level_eV": -6.15, "starts_tried": 11}, {"distance_Å": 0.7, "screening": 0.0408, "electrons": "18 σ, 18 π, 4 δ", "spin": 2, "S²": 2.0, "highest_filled_level_eV": -5.39, "next_configuration_eV": 0.84, "starts_tried": 19}, {"distance_Å": 0.8, "screening": 0.0288, "electrons": "19 σ, 18 π, 3 δ", "spin": 4, "S²": 6.0, "highest_filled_level_eV": -4.03, "next_configuration_eV": 0.53, "starts_tried": 24}, {"distance_Å": 0.9, "screening": 0.0207, "electrons": "20 σ, 18 π, 2 δ", "spin": 4, "S²": 6.01, "highest_filled_level_eV": -4.35, "starts_tried": 20}, {"distance_Å": 1.0, "screening": 0.0157, "electrons": "20 σ, 18 π, 2 δ", "spin": 4, "S²": 6.01, "highest_filled_level_eV": -3.74, "spin_in_other_methods": {"Hartree–Fock": 6}, "next_configuration_eV": 0.51, "starts_tried": 26}, {"distance_Å": 1.1, "screening": 0.0123, "electrons": "22 σ, 17 π, 1 δ", "spin": 2, "S²": 2.01, "highest_filled_level_eV": -3.26, "next_configuration_eV": 0.3, "starts_tried": 21}, {"distance_Å": 1.2, "screening": 0.00942, "electrons": "22 σ, 18 π", "spin": 2, "S²": 2.02, "highest_filled_level_eV": -3.17, "next_configuration_eV": 0.05, "starts_tried": 19}, {"distance_Å": 1.3, "screening": 0.00723, "electrons": "22 σ, 18 π", "spin": 2, "S²": 2.02, "highest_filled_level_eV": -2.87, "next_configuration_eV": 0.23, "starts_tried": 17}, {"distance_Å": 1.4, "screening": 0.00555, "electrons": "22 σ, 18 π", "spin": 2, "S²": 2.02, "highest_filled_level_eV": -2.64, "next_configuration_eV": 0.33, "starts_tried": 16}, {"distance_Å": 1.5, "screening": 0.00425, "electrons": "22 σ, 18 π", "spin": 2, "S²": 2.02, "highest_filled_level_eV": -2.45, "spin_in_other_methods": {"Hartree–Fock": 0}, "next_configuration_eV": 0.38, "starts_tried": 16}, {"distance_Å": 1.6, "screening": 0.00327, "electrons": "22 σ, 18 π", "spin": 2, "S²": 2.01, "highest_filled_level_eV": -2.23, "spin_in_other_methods": {"Hartree–Fock": 0}, "next_configuration_eV": 0.43, "starts_tried": 16}, {"distance_Å": 1.8, "screening": 0.00194, "electrons": "22 σ, 18 π", "spin": 2, "S²": 2.02, "highest_filled_level_eV": -2.22, "next_configuration_eV": 0.63, "starts_tried": 18}, {"distance_Å": 2.0, "screening": 0.0012, "electrons": "22 σ, 18 π", "spin": 2, "S²": 2.05, "highest_filled_level_eV": -2.69, "next_configuration_eV": 0.75, "starts_tried": 18}, {"distance_Å": 2.2, "screening": 0.000799, "electrons": "22 σ, 18 π", "spin": 2, "S²": 2.09, "highest_filled_level_eV": -2.89, "next_configuration_eV": 0.58, "starts_tried": 18}, {"distance_Å": 2.4, "screening": 0.000559, "electrons": "22 σ, 18 π", "spin": 2, "S²": 2.13, "highest_filled_level_eV": -2.83, "spin_in_other_methods": {"Hartree–Fock": 0}, "next_configuration_eV": 0.48, "starts_tried": 18}, {"distance_Å": 2.6, "screening": 0.00041, "electrons": "22 σ, 18 π", "spin": 2, "S²": 2.15, "highest_filled_level_eV": -2.69, "spin_in_other_methods": {"PBE0": 0, "Hartree–Fock": 0}, "next_configuration_eV": 0.17, "starts_tried": 17}, {"distance_Å": 2.8, "screening": 0.00027, "electrons": "23 σ, 17 π", "spin": 0, "S²": 1.15, "highest_filled_level_eV": -3.1, "spin_in_other_methods": {"LDA": 2, "ωB97M-V": 2}, "next_configuration_eV": 0.14, "starts_tried": 17}, {"distance_Å": 3.0, "screening": 0.000122, "electrons": "23 σ, 17 π", "spin": 0, "S²": 1.16, "highest_filled_level_eV": -3.01, "spin_in_other_methods": {"LDA": 2}, "next_configuration_eV": 0.41, "starts_tried": 17}, {"distance_Å": 3.25, "screening": 3.03e-05, "electrons": "23 σ, 17 π", "spin": 0, "S²": 1.17, "highest_filled_level_eV": -2.75, "next_configuration_eV": 0.2, "starts_tried": 16}, {"distance_Å": 3.5, "screening": -3.01e-05, "electrons": "24 σ, 16 π", "spin": 0, "S²": 0.16, "highest_filled_level_eV": -3.15, "next_configuration_eV": 0.09, "starts_tried": 15}, {"distance_Å": 3.75, "screening": -0.000129, "electrons": "24 σ, 16 π", "spin": 0, "S²": 0.11, "highest_filled_level_eV": -3.22, "next_configuration_eV": 0.34, "starts_tried": 13}]}, "convergence_with_the_basis": [{"distance_Å": 0.3, "r²SCAN_eV": {"double_zeta": 3332.6, "triple_zeta": 3302.8, "quadruple_zeta": 3300.6}, "triple_over_quadruple_in_%": 0.1}, {"distance_Å": 0.7, "r²SCAN_eV": {"double_zeta": 347.3, "triple_zeta": 335.6, "quadruple_zeta": 335.2}, "triple_over_quadruple_in_%": 0.1}, {"distance_Å": 1.3, "r²SCAN_eV": {"double_zeta": 33.38, "triple_zeta": 32.04, "quadruple_zeta": 31.89}, "triple_over_quadruple_in_%": 0.4}, {"distance_Å": 2.2, "r²SCAN_eV": {"double_zeta": 2.393, "triple_zeta": 2.091, "quadruple_zeta": 2.063}, "triple_over_quadruple_in_%": 1.4}], "against_VASP": {"about": "How close VASP's PAW files can come. These are other runs than those above: r²SCAN without spin and with Fermi smearing of 0.3 eV, for the pair and its atoms, so that both codes treat spin and occupations alike. The values are free energies. VASP had its PBE-made files, a cubic box of 11 Å and the stated cutoff. Its error is against PySCF with all electrons, and includes those of its frozen cores, its overlapping spheres, its cutoff and its box, and that of PySCF's basis. The box's reached 3.5% in tests with Cs, at 3 eV. VASP's error is given as a percentage only where the all-electron repulsion is over 3 eV. A null is a run that didn't converge or finish, as VASP's may not where its spheres overlap far.", "values": [{"distance_Å": 0.8, "all_electrons_eV": 208.7, "VASP_eV": {"Ca_pv at 400 eV": 145.5, "Ca_sv at 400 eV": 218.3, "Ca_sv_GW at 900 eV": 227.1}, "error_in_%": {"Ca_pv at 400 eV": -30.3, "Ca_sv at 400 eV": 4.6, "Ca_sv_GW at 900 eV": 8.8}}, {"distance_Å": 0.9, "all_electrons_eV": 133.0, "VASP_eV": {"Ca_pv at 400 eV": 86.9, "Ca_sv at 400 eV": 111.1, "Ca_sv_GW at 900 eV": 151.9}, "error_in_%": {"Ca_pv at 400 eV": -34.7, "Ca_sv at 400 eV": -16.5, "Ca_sv_GW at 900 eV": 14.2}}, {"distance_Å": 1.0, "all_electrons_eV": 91.27, "VASP_eV": {"Ca_pv at 400 eV": 53.0, "Ca_sv at 400 eV": 63.25, "Ca_sv_GW at 900 eV": 104.2}, "error_in_%": {"Ca_pv at 400 eV": -41.9, "Ca_sv at 400 eV": -30.7, "Ca_sv_GW at 900 eV": 14.2}}, {"distance_Å": 1.1, "all_electrons_eV": 64.21, "VASP_eV": {"Ca_pv at 400 eV": 33.24, "Ca_sv at 400 eV": 64.11, "Ca_sv_GW at 900 eV": 71.45}, "error_in_%": {"Ca_pv at 400 eV": -48.2, "Ca_sv at 400 eV": -0.2, "Ca_sv_GW at 900 eV": 11.3}}, {"distance_Å": 1.2, "all_electrons_eV": 45.02, "VASP_eV": {"Ca_pv at 400 eV": 22.01, "Ca_sv at 400 eV": 62.18, "Ca_sv_GW at 900 eV": 48.82}, "error_in_%": {"Ca_pv at 400 eV": -51.1, "Ca_sv at 400 eV": 38.1, "Ca_sv_GW at 900 eV": 8.4}}, {"distance_Å": 1.3, "all_electrons_eV": 31.94, "VASP_eV": {"Ca_pv at 400 eV": 15.9, "Ca_sv at 400 eV": 43.1, "Ca_sv_GW at 900 eV": 33.52}, "error_in_%": {"Ca_pv at 400 eV": -50.2, "Ca_sv at 400 eV": 35.0, "Ca_sv_GW at 900 eV": 4.9}}, {"distance_Å": 1.4, "all_electrons_eV": 22.77, "VASP_eV": {"Ca_pv at 400 eV": 12.46, "Ca_sv at 400 eV": 28.63, "Ca_sv_GW at 900 eV": 23.25}, "error_in_%": {"Ca_pv at 400 eV": -45.3, "Ca_sv at 400 eV": 25.7, "Ca_sv_GW at 900 eV": 2.1}}, {"distance_Å": 1.5, "all_electrons_eV": 16.31, "VASP_eV": {"Ca_pv at 400 eV": 10.16, "Ca_sv at 400 eV": 19.02, "Ca_sv_GW at 900 eV": 16.34}, "error_in_%": {"Ca_pv at 400 eV": -37.7, "Ca_sv at 400 eV": 16.6, "Ca_sv_GW at 900 eV": 0.2}}, {"distance_Å": 1.6, "all_electrons_eV": 11.75, "VASP_eV": {"Ca_pv at 400 eV": 8.329, "Ca_sv at 400 eV": 12.92, "Ca_sv_GW at 900 eV": 11.65}, "error_in_%": {"Ca_pv at 400 eV": -29.1, "Ca_sv at 400 eV": 10.0, "Ca_sv_GW at 900 eV": -0.9}}, {"distance_Å": 1.8, "all_electrons_eV": 6.276, "VASP_eV": {"Ca_pv at 400 eV": 5.492, "Ca_sv at 400 eV": 6.625, "Ca_sv_GW at 900 eV": 6.187}, "error_in_%": {"Ca_pv at 400 eV": -12.5, "Ca_sv at 400 eV": 5.6, "Ca_sv_GW at 900 eV": -1.4}}, {"distance_Å": 2.0, "all_electrons_eV": 3.593, "VASP_eV": {"Ca_pv at 400 eV": 3.626, "Ca_sv at 400 eV": 3.782, "Ca_sv_GW at 900 eV": 3.544}, "error_in_%": {"Ca_pv at 400 eV": 0.9, "Ca_sv at 400 eV": 5.3, "Ca_sv_GW at 900 eV": -1.4}}]}, "notes_on_the_results": {"doubts": ["At 0.25, 1.6, 3.25, 3.5, 3.75 Å a coupled-cluster amplitude is over 0.25, so one determinant describes the pair poorly, and MP2 and CCSD(T) are less sure there."]}, "run_times": ["a free atom's levels in PySCF, in r²SCAN and then Hartree–Fock, to choose its frozen core (1 atoms): 3 s on 16 vCPUs (AMD EPYC).", "all-electron runs of a free atom in PySCF: a search of its configurations in r²SCAN, and then LDA, PBE0, ωB97M-V, Hartree–Fock, MP2 and CCSD(T) (1 atoms): 32 s on 16 vCPUs (AMD EPYC).", "all-electron runs of the pair at each distance in PySCF: a search of its configurations in r²SCAN, and then LDA, PBE0, ωB97M-V, Hartree–Fock, MP2 and CCSD(T) (2 atoms): 4,582 s on 16 vCPUs (AMD EPYC).", "a search of the pair's configurations, in all-electron Hartree–Fock in PySCF (2 atoms): 437 s on 16 vCPUs (Intel Xeon).", "all-electron r²SCAN single points without spin in PySCF, of the pair and its atoms (2 atoms): 65 s on 16 vCPUs (AMD EPYC)."]}